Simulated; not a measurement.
{"material": "amorphous Si₀.₈Y₀.₂O₁.₆₃N₀.₁₈ on GaN", "family": "amorphous insulators on GaN and silicon carbide", "design": {"channel": "GaN", "host": "Si", "guest": "Y", "share": 0.2, "nitrogen": 0.1}, "what": "one periodic stack of amorphous Si₀.₈Y₀.₂O₁.₆₃N₀.₁₈ and GaN(0001), with two interfaces", "formula": "Ga120Y9H18N129O81Si36", "method": "Quenched from the melt with the learned potential PET-MAD, and partly relaxed in r²SCAN with the channel's inner planes held. The barriers use this stack's line-up, HSE06 edges for the channel, and dielectric-dependent PBE0 edges for the vibrating glass. The channel is two mirrored halves, whose backs are capped with hydrogen and face each other across a gap.", "check_against_measurements": {"summary": "Barriers for holes were compared with 18 photoemission values from three groups, mostly of simple oxides on GaN. A change of insulator within one group's values was 0.63 eV off, against 1.03 eV for predicting no change, but among the metal oxides alone it was hardly better than predicting no change. Barriers for electrons failed the same check (1.6 eV off, no better than no change), and oxynitrides, the interface's own dipole and the other properties are unchecked.", "properties": {"barrier for holes": {"bar": "missed, with an error in a change of 0.63 eV, where 0.5 was allowed and predicting no change gives 1.03", "least_change_taken_as_resolved": "0.65 eV"}}, "failed": {"barrier for electrons": "an error in a change of 1.63 eV, against a bar of 0.50 and 1.60 for predicting no change"}}, "known_limit": "Against 12 measured cases on GaN and SiC, ten of this method's conduction edges were within about 0.8 eV, as often high as low. MgO's was about 3 eV too low, and that of an oxide of Al and Ti 1.5 eV too high. So a change in the barrier for electrons between insulators was no better than predicting none.", "caveats": ["By our own rule, a cell is partly crystallised if its cations' strongest Bragg peak is over half a perfect crystal's. Glassy ones have 0.15 to 0.4 of it, and some lie between.", "The hybrid's gaps of these glasses can miss those of real films by about 2 eV either way. Silica's is 9.9 eV against a measured 8.9 (Afanas'ev and Stesmans, 2000), and MgO's barriers on GaN are 2.3 eV for holes and 0.1 for electrons, against a measured 1.2 and 2.8 (Supardan and colleagues, 2019)."], "against_photoemission": "This very pair wasn't compared. In the check's SiO₂ on GaN, the barrier for holes is within 0.1 eV of the median of 2 series of measurements (whose values span 1.2 eV). Nitrogen moves the valence edge, and this design may miss by another amount.", "quench_ps": 13.8, "partly_crystallised": false, "strongest_bragg_peak_of_the_cations": 0.183, "barriers_ev": {"electrons": 3.092, "holes": 1.317}, "r2scan_gap_at_one_k_point_ev": 1.418, "largest_force_left_ev_angstrom": 0.057, "structure_from_learned_potential": {"lattice_angstrom": [[9.567, 5.524, 0.0], [-9.567, 5.524, 0.0], [0.0, 0.0, 48.702]], "sites_fractional": [["Ga", 0.0036, 0.4992, 0.5768], ["Ga", 0.1582, 0.826, 0.5761], ["Ga", 0.9924, 0.9958, 0.5742], ["Ga", 0.1644, 0.3292, 0.5771], ["Ga", 0.3394, 0.6659, 0.5783], ["Ga", 0.3207, 0.162, 0.573], ["Ga", 0.5107, 0.5009, 0.5775], ["Ga", 0.6609, 0.8371, 0.5727], ["Ga", 0.4895, 0.0044, 0.5757], ["Ga", 0.6645, 0.3431, 0.5821], ["Ga", 0.8099, 0.6491, 0.5762], ["Ga", 0.8255, 0.1686, 0.5728], ["N", 0.1714, 0.6654, 0.5639], ["N", 0.3207, 0.9955, 0.5613], ["N", 0.1562, 0.1619, 0.5612], ["N", 0.3362, 0.4966, 0.5647], ["N", 0.4949, 0.839, 0.563], ["N", 0.4936, 0.3265, 0.5641], ["N", 0.6604, 0.6728, 0.5612], ["N", 0.8274, 0.0021, 0.5614], ["N", 0.6593, 0.1718, 0.5638], ["N", 0.835, 0.4962, 0.564], ["N", 0.9858, 0.8215, 0.5645], ["N", 0.9989, 0.3308, 0.5631], ["Ga", 0.1679, 0.6665, 0.5235], ["Ga", 0.3317, 0.9992, 0.5221], ["Ga", 0.1655, 0.1667, 0.522], ["Ga", 0.3343, 0.4997, 0.5239], ["Ga", 0.4983, 0.834, 0.5228], ["Ga", 0.5005, 0.3328, 0.5235], ["Ga", 0.666, 0.667, 0.5219], ["Ga", 0.8327, 0.0004, 0.5217], ["Ga", 0.6646, 0.168, 0.5234], ["Ga", 0.8333, 0.4983, 0.5237], ["Ga", 0.9981, 0.8311, 0.5234], ["Ga", 0.0008, 0.3335, 0.5229], ["N", 0.0, 0.5, 0.5096], ["N", 0.1667, 0.8333, 0.5096], ["N", 0.0, 0.0, 0.5096], ["N", 0.1667, 0.3333, 0.5096], ["N", 0.3333, 0.6667, 0.5096], ["N", 0.3333, 0.1667, 0.5096], ["N", 0.5, 0.5, 0.5096], ["N", 0.6667, 0.8333, 0.5096], ["N", 0.5, 0.0, 0.5096], ["N", 0.6667, 0.3333, 0.5096], ["N", 0.8333, 0.6667, 0.5096], ["N", 0.8333, 0.1667, 0.5096], ["Ga", 0.0, 0.5, 0.4695], ["Ga", 0.1667, 0.8333, 0.4695], ["Ga", 0.0, 0.0, 0.4695], ["Ga", 0.1667, 0.3333, 0.4695], ["Ga", 0.3333, 0.6667, 0.4695], ["Ga", 0.3333, 0.1667, 0.4695], ["Ga", 0.5, 0.5, 0.4695], ["Ga", 0.6667, 0.8333, 0.4695], ["Ga", 0.5, 0.0, 0.4695], ["Ga", 0.6667, 0.3333, 0.4695], ["Ga", 0.8333, 0.6667, 0.4695], ["Ga", 0.8333, 0.1667, 0.4695], ["N", 0.1667, 0.6667, 0.4563], ["N", 0.3333, 1.0, 0.4563], ["N", 0.1667, 0.1667, 0.4563], ["N", 0.3333, 0.5, 0.4563], ["N", 0.5, 0.8333, 0.4563], ["N", 0.5, 0.3333, 0.4563], ["N", 0.6667, 0.6667, 0.4563], ["N", 0.8333, 1.0, 0.4563], ["N", 0.6667, 0.1667, 0.4563], ["N", 0.8333, 0.5, 0.4563], ["N", 0.0, 0.8333, 0.4563], ["N", 1.0, 0.3333, 0.4563], ["Ga", 0.1667, 0.6667, 0.4161], ["Ga", 0.3333, 1.0, 0.4161], ["Ga", 0.1667, 0.1667, 0.4161], ["Ga", 0.3333, 0.5, 0.4161], ["Ga", 0.5, 0.8333, 0.4161], ["Ga", 0.5, 0.3333, 0.4161], ["Ga", 0.6667, 0.6667, 0.4161], ["Ga", 0.8333, 1.0, 0.4161], ["Ga", 0.6667, 0.1667, 0.4161], ["Ga", 0.8333, 0.5, 0.4161], ["Ga", 0.0, 0.8333, 0.4161], ["Ga", 1.0, 0.3333, 0.4161], ["N", 0.0, 0.5, 0.403], ["N", 0.1667, 0.8333, 0.403], ["N", 0.0, 0.0, 0.403], ["N", 0.1667, 0.3333, 0.403], ["N", 0.3333, 0.6667, 0.403], ["N", 0.3333, 0.1667, 0.403], ["N", 0.5, 0.5, 0.403], ["N", 0.6667, 0.8333, 0.403], ["N", 0.5, 0.0, 0.403], ["N", 0.6667, 0.3333, 0.403], ["N", 0.8333, 0.6667, 0.403], ["N", 0.8333, 0.1667, 0.403], ["Ga", 0.0, 0.5, 0.3628], ["Ga", 0.1667, 0.8333, 0.3628], ["Ga", 0.0, 0.0, 0.3628], ["Ga", 0.1667, 0.3333, 0.3628], ["Ga", 0.3333, 0.6667, 0.3628], ["Ga", 0.3333, 0.1667, 0.3628], ["Ga", 0.5, 0.5, 0.3628], ["Ga", 0.6667, 0.8333, 0.3628], ["Ga", 0.5, 0.0, 0.3628], ["Ga", 0.6667, 0.3333, 0.3628], ["Ga", 0.8333, 0.6667, 0.3628], ["Ga", 0.8333, 0.1667, 0.3628], ["N", 0.1667, 0.6667, 0.3497], ["N", 0.3333, 1.0, 0.3497], ["N", 0.1667, 0.1667, 0.3497], ["N", 0.3333, 0.5, 0.3497], ["N", 0.5, 0.8333, 0.3497], ["N", 0.5, 0.3333, 0.3497], ["N", 0.6667, 0.6667, 0.3497], ["N", 0.8333, 1.0, 0.3497], ["N", 0.6667, 0.1667, 0.3497], ["N", 0.8333, 0.5, 0.3497], ["N", 0.0, 0.8333, 0.3497], ["N", 1.0, 0.3333, 0.3497], ["H", 0.3333, 1.0, 0.3287], ["H", 0.1667, 0.1667, 0.3287], ["H", 0.3333, 0.5, 0.3287], ["H", 0.5, 0.8333, 0.3287], ["H", 0.6667, 0.6667, 0.3287], ["H", 0.6667, 0.1667, 0.3287], ["H", 0.8333, 0.5, 0.3287], ["H", 0.0, 0.8333, 0.3287], ["H", 1.0, 0.3333, 0.3287], ["Ga", 0.0123, 0.503, 0.0018], ["Ga", 0.1785, 0.8395, 0.0006], ["Ga", 0.9998, 0.0006, 0.0032], ["Ga", 0.1795, 0.3366, 0.0047], ["Ga", 0.3488, 0.6733, 0.9999], ["Ga", 0.3397, 0.1684, 0.0], ["Ga", 0.5116, 0.5079, 0.9961], ["Ga", 0.6758, 0.8392, 0.0023], ["Ga", 0.5102, 0.007, 0.0017], ["Ga", 0.6735, 0.3403, 0.9986], ["Ga", 0.8406, 0.6699, 0.9999], ["Ga", 0.8489, 0.1742, 0.9975], ["N", 0.1793, 0.6716, 0.0128], ["N", 0.3418, 0.0064, 0.0148], ["N", 0.1721, 0.1642, 0.014], ["N", 0.3486, 0.5081, 0.0132], ["N", 0.5071, 0.8391, 0.0142], ["N", 0.504, 0.339, 0.0118], ["N", 0.6745, 0.6686, 0.0132], ["N", 0.837, 0.0078, 0.0147], ["N", 0.6816, 0.1769, 0.0114], ["N", 0.8441, 0.5045, 0.0126], ["N", 0.0067, 0.8344, 0.0132], ["N", 0.0092, 0.3362, 0.0146], ["Ga", 0.1688, 0.6675, 0.0533], ["Ga", 0.3342, 0.0011, 0.0539], ["Ga", 0.1678, 0.1656, 0.0541], ["Ga", 0.3373, 0.5027, 0.0534], ["Ga", 0.5003, 0.834, 0.0538], ["Ga", 0.5004, 0.3347, 0.0524], ["Ga", 0.667, 0.6658, 0.0531], ["Ga", 0.8332, 0.0017, 0.054], ["Ga", 0.6698, 0.1689, 0.0524], ["Ga", 0.8344, 0.5005, 0.053], ["Ga", 0.0005, 0.8324, 0.0535], ["Ga", 0.9996, 0.3326, 0.054], ["N", 0.0, 0.5, 0.0665], ["N", 0.1667, 0.8333, 0.0665], ["N", 0.0, 0.0, 0.0665], ["N", 0.1667, 0.3333, 0.0665], ["N", 0.3333, 0.6667, 0.0665], ["N", 0.3333, 0.1667, 0.0665], ["N", 0.5, 0.5, 0.0665], ["N", 0.6667, 0.8333, 0.0665], ["N", 0.5, 0.0, 0.0665], ["N", 0.6667, 0.3333, 0.0665], ["N", 0.8333, 0.6667, 0.0665], ["N", 0.8333, 0.1667, 0.0665], ["Ga", 0.0, 0.5, 0.1067], ["Ga", 0.1667, 0.8333, 0.1067], ["Ga", 0.0, 0.0, 0.1067], ["Ga", 0.1667, 0.3333, 0.1067], ["Ga", 0.3333, 0.6667, 0.1067], ["Ga", 0.3333, 0.1667, 0.1067], ["Ga", 0.5, 0.5, 0.1067], ["Ga", 0.6667, 0.8333, 0.1067], ["Ga", 0.5, 0.0, 0.1067], ["Ga", 0.6667, 0.3333, 0.1067], ["Ga", 0.8333, 0.6667, 0.1067], ["Ga", 0.8333, 0.1667, 0.1067], ["N", 0.1667, 0.6667, 0.1198], ["N", 0.3333, 1.0, 0.1198], ["N", 0.1667, 0.1667, 0.1198], ["N", 0.3333, 0.5, 0.1198], ["N", 0.5, 0.8333, 0.1198], ["N", 0.5, 0.3333, 0.1198], ["N", 0.6667, 0.6667, 0.1198], ["N", 0.8333, 1.0, 0.1198], ["N", 0.6667, 0.1667, 0.1198], ["N", 0.8333, 0.5, 0.1198], ["N", 0.0, 0.8333, 0.1198], ["N", 1.0, 0.3333, 0.1198], ["Ga", 0.1667, 0.6667, 0.16], ["Ga", 0.3333, 1.0, 0.16], ["Ga", 0.1667, 0.1667, 0.16], ["Ga", 0.3333, 0.5, 0.16], ["Ga", 0.5, 0.8333, 0.16], ["Ga", 0.5, 0.3333, 0.16], ["Ga", 0.6667, 0.6667, 0.16], ["Ga", 0.8333, 1.0, 0.16], ["Ga", 0.6667, 0.1667, 0.16], ["Ga", 0.8333, 0.5, 0.16], ["Ga", 0.0, 0.8333, 0.16], ["Ga", 1.0, 0.3333, 0.16], ["N", 0.0, 0.5, 0.1731], ["N", 0.1667, 0.8333, 0.1731], ["N", 0.0, 0.0, 0.1731], ["N", 0.1667, 0.3333, 0.1731], ["N", 0.3333, 0.6667, 0.1731], ["N", 0.3333, 0.1667, 0.1731], ["N", 0.5, 0.5, 0.1731], ["N", 0.6667, 0.8333, 0.1731], ["N", 0.5, 0.0, 0.1731], ["N", 0.6667, 0.3333, 0.1731], ["N", 0.8333, 0.6667, 0.1731], ["N", 0.8333, 0.1667, 0.1731], ["Ga", 0.0, 0.5, 0.2133], ["Ga", 0.1667, 0.8333, 0.2133], ["Ga", 0.0, 0.0, 0.2133], ["Ga", 0.1667, 0.3333, 0.2133], ["Ga", 0.3333, 0.6667, 0.2133], ["Ga", 0.3333, 0.1667, 0.2133], ["Ga", 0.5, 0.5, 0.2133], ["Ga", 0.6667, 0.8333, 0.2133], ["Ga", 0.5, 0.0, 0.2133], ["Ga", 0.6667, 0.3333, 0.2133], ["Ga", 0.8333, 0.6667, 0.2133], ["Ga", 0.8333, 0.1667, 0.2133], ["N", 0.1667, 0.6667, 0.2265], ["N", 0.3333, 1.0, 0.2265], ["N", 0.1667, 0.1667, 0.2265], ["N", 0.3333, 0.5, 0.2265], ["N", 0.5, 0.8333, 0.2265], ["N", 0.5, 0.3333, 0.2265], ["N", 0.6667, 0.6667, 0.2265], ["N", 0.8333, 1.0, 0.2265], ["N", 0.6667, 0.1667, 0.2265], ["N", 0.8333, 0.5, 0.2265], ["N", 0.0, 0.8333, 0.2265], ["N", 1.0, 0.3333, 0.2265], ["H", 0.3333, 1.0, 0.2474], ["H", 0.1667, 0.1667, 0.2474], ["H", 0.3333, 0.5, 0.2474], ["H", 0.5, 0.8333, 0.2474], ["H", 0.6667, 0.6667, 0.2474], ["H", 0.6667, 0.1667, 0.2474], ["H", 0.8333, 0.5, 0.2474], ["H", 0.0, 0.8333, 0.2474], ["H", 1.0, 0.3333, 0.2474], ["Si", 0.3325, 0.4577, 0.7207], ["Si", 0.8522, 0.7978, 0.7049], ["Si", 0.6182, 0.1265, 0.8717], ["O", 0.8227, 0.4585, 0.8013], ["N", 0.818, 0.6648, 0.6852], ["O", 0.4119, 0.6731, 0.6129], ["O", 0.7625, 0.0407, 0.75], ["O", 0.1894, 0.6461, 0.889], ["O", 0.9885, 0.2396, 0.8355], ["O", 0.0562, 0.4877, 0.9647], ["N", 0.9177, 0.1975, 0.9592], ["O", 0.9554, 0.9996, 0.6107], ["O", 0.2079, 0.9046, 0.8232], ["Si", 0.3507, 0.005, 0.9527], ["Si", 0.605, 0.9712, 0.7378], ["Si", 0.3301, 0.9838, 0.7408], ["Si", 0.2736, 0.625, 0.8618], ["O", 0.309, 0.1653, 0.8974], ["O", 0.1859, 0.4499, 0.7267], ["O", 0.2902, 0.292, 0.7704], ["Y", 0.021, 0.8559, 0.9397], ["O", 0.3965, 0.3439, 0.6419], ["Si", 0.9633, 0.6572, 0.6819], ["O", 0.5662, 0.765, 0.9159], ["Si", 0.6914, 0.5239, 0.9466], ["O", 0.8335, 0.6636, 0.9603], ["O", 0.4933, 0.2981, 0.7418], ["O", 0.4508, 0.0211, 0.6121], ["Si", 0.4576, 0.3881, 0.7642], ["O", 0.9153, 0.4061, 0.7553], ["O", 0.9838, 0.2032, 0.6963], ["O", 0.4923, 0.0211, 0.9651], ["O", 0.6323, 0.4755, 0.8627], ["N", 0.549, 0.4259, 0.7942], ["Si", 0.8249, 0.0015, 0.6232], ["Si", 0.3027, 0.9988, 0.6226], ["Y", 0.4945, 0.5147, 0.837], ["O", 0.2696, 0.1244, 0.6114], ["O", 0.1469, 0.414, 0.9234], ["O", 0.168, 0.3002, 0.6135], ["O", 0.7074, 0.77, 0.7223], ["Si", 0.7416, 0.2147, 0.6362], ["N", 0.5445, 0.5461, 0.9542], ["O", 0.9383, 0.9595, 0.967], ["O", 0.2305, 0.8138, 0.7379], ["O", 0.7877, 0.1261, 0.6128], ["Si", 0.1229, 0.3907, 0.8253], ["O", 0.0783, 0.1045, 0.9288], ["O", 0.9422, 0.9532, 0.6925], ["O", 0.4925, 0.0188, 0.7477], ["O", 0.1957, 0.3384, 0.9673], ["Si", 0.716, 0.5029, 0.7882], ["Y", 0.9755, 0.2452, 0.7367], ["O", 0.6275, 0.1066, 0.6581], ["N", 0.1772, 0.8698, 0.8769], ["O", 0.8026, 0.9851, 0.8191], ["O", 0.3819, 0.888, 0.6839], ["O", 0.0396, 0.0958, 0.7586], ["O", 0.1449, 0.5326, 0.6646], ["O", 0.5864, 0.6354, 0.647], ["O", 0.0011, 0.5897, 0.7088], ["O", 0.3954, 0.5934, 0.8675], ["Si", 0.1849, 0.1265, 0.7738], ["O", 0.6251, 0.9865, 0.7046], ["O", 0.9484, 0.8198, 0.7325], ["O", 0.0423, 0.4949, 0.6126], ["O", 0.718, 0.5086, 0.9143], ["O", 0.1332, 0.5045, 0.8477], ["O", 0.9373, 0.5705, 0.6535], ["Si", 0.4317, 0.255, 0.7096], ["Si", 0.074, 0.9236, 0.8151], ["Y", 0.8517, 0.8813, 0.7645], ["O", 0.6365, 0.0204, 0.8933], ["O", 0.3079, 0.0346, 0.6549], ["Si", 0.5504, 0.9616, 0.675], ["O", 0.2719, 0.4049, 0.8224], ["Y", 0.0015, 0.6736, 0.75], ["O", 0.6694, 0.3874, 0.9628], ["O", 0.4231, 0.6183, 0.7046], ["O", 0.6806, 0.8561, 0.6133], ["N", 0.1987, 0.8552, 0.9623], ["Si", 0.2744, 0.9534, 0.6833], ["O", 0.8436, 0.0321, 0.6552], ["O", 0.0382, 0.6948, 0.919], ["O", 0.5258, 0.8026, 0.7463], ["O", 0.3568, 0.9808, 0.9199], ["O", 0.3216, 0.3187, 0.7078], ["O", 0.9957, 0.8309, 0.7884], ["O", 0.7079, 0.131, 0.845], ["Si", 0.9012, 0.3774, 0.7876], ["O", 0.144, 0.0875, 0.8062], ["O", 0.1238, 0.8082, 0.682], ["Si", 0.9832, 0.0934, 0.6751], ["Y", 0.2246, 0.65, 0.7], ["O", 0.818, 0.972, 0.9203], ["Si", 0.2945, 0.8988, 0.8494], ["Si", 0.5429, 0.7049, 0.9478], ["O", 0.785, 0.6206, 0.766], ["Si", 0.7929, 0.8572, 0.8392], ["N", 0.3298, 0.0686, 0.7104], ["Si", 0.5416, 0.6831, 0.7299], ["Si", 0.2413, 0.2386, 0.633], ["O", 0.9097, 0.5736, 0.8752], ["Si", 0.318, 0.0286, 0.891], ["O", 0.6625, 0.519, 0.6019], ["Si", 0.012, 0.4782, 0.6448], ["O", 0.3862, 0.6749, 0.96], ["O", 0.6851, 0.3037, 0.6198], ["O", 0.2627, 0.0403, 0.764], ["O", 0.6912, 0.2894, 0.8836], ["O", 0.3337, 0.145, 0.9606], ["Si", 0.0681, 0.3535, 0.9523], ["O", 0.6843, 0.7141, 0.8246], ["O", 0.3298, 0.7746, 0.8455], ["Y", 0.2827, 0.2859, 0.9284], ["N", 0.4353, 0.0458, 0.8653], ["O", 0.06, 0.4329, 0.7983], ["O", 0.7408, 0.8708, 0.8704], ["Y", 0.6184, 0.4635, 0.651], ["Si", 0.6865, 0.9063, 0.899], ["Si", 0.9304, 0.0656, 0.9436], ["O", 0.6583, 0.8319, 0.9655], ["O", 0.5417, 0.8375, 0.6571], ["O", 0.1276, 0.1502, 0.6576], ["Si", 0.7362, 0.4597, 0.8828], ["O", 0.8132, 0.2136, 0.7966], ["N", 0.4638, 0.5251, 0.746], ["Si", 0.5416, 0.7347, 0.6335], ["O", 0.9556, 0.887, 0.8394], ["O", 0.1745, 0.8506, 0.6135], ["Y", 0.2044, 0.6532, 0.935], ["Si", 0.0649, 0.6938, 0.8864], ["O", 0.8867, 0.3167, 0.6516], ["O", 0.5509, 0.325, 0.6875], ["Si", 0.8294, 0.1427, 0.8246]]}, "structure_after_r2scan": {"lattice_angstrom": [[9.567, 5.524, 0.0], [-9.567, 5.524, 0.0], [0.0, 0.0, 48.702]], "sites_fractional": [["Ga", 0.0062, 0.5006, 0.5766], ["Ga", 0.1608, 0.8279, 0.5761], ["Ga", 0.9949, 0.9973, 0.5741], ["Ga", 0.1667, 0.3308, 0.5772], ["Ga", 0.3409, 0.6677, 0.5786], ["Ga", 0.323, 0.1632, 0.5731], ["Ga", 0.5137, 0.5018, 0.5775], ["Ga", 0.6631, 0.8379, 0.5729], ["Ga", 0.4918, 0.0056, 0.5756], ["Ga", 0.6677, 0.344, 0.5818], ["Ga", 0.8127, 0.6505, 0.5764], ["Ga", 0.8276, 0.169, 0.5728], ["N", 0.1735, 0.6672, 0.5638], ["N", 0.3231, 0.9971, 0.5612], ["N", 0.1589, 0.1636, 0.5612], ["N", 0.3388, 0.4988, 0.565], ["N", 0.4974, 0.8401, 0.5631], ["N", 0.4962, 0.3275, 0.564], ["N", 0.6629, 0.6739, 0.5612], ["N", 0.8292, 0.0027, 0.5613], ["N", 0.6617, 0.1723, 0.5636], ["N", 0.8375, 0.4974, 0.5639], ["N", 0.9884, 0.8231, 0.5645], ["N", 0.0008, 0.3315, 0.5631], ["Ga", 0.1683, 0.6669, 0.5236], ["Ga", 0.332, 0.9994, 0.5221], ["Ga", 0.1658, 0.167, 0.5221], ["Ga", 0.3347, 0.5001, 0.5242], ["Ga", 0.4986, 0.8341, 0.523], ["Ga", 0.5007, 0.3328, 0.5235], ["Ga", 0.6662, 0.6672, 0.5219], ["Ga", 0.8329, 0.0004, 0.5218], ["Ga", 0.6649, 0.168, 0.5235], ["Ga", 0.8337, 0.4986, 0.5237], ["Ga", 0.9982, 0.8311, 0.5235], ["Ga", 0.001, 0.3336, 0.523], ["N", 0.0, 0.5, 0.5096], ["N", 0.1667, 0.8333, 0.5096], ["N", 0.0, 0.0, 0.5096], ["N", 0.1667, 0.3333, 0.5096], ["N", 0.3333, 0.6667, 0.5096], ["N", 0.3333, 0.1667, 0.5096], ["N", 0.5, 0.5, 0.5096], ["N", 0.6667, 0.8333, 0.5096], ["N", 0.5, 0.0, 0.5096], ["N", 0.6667, 0.3333, 0.5096], ["N", 0.8333, 0.6667, 0.5096], ["N", 0.8333, 0.1667, 0.5096], ["Ga", 0.0, 0.5, 0.4695], ["Ga", 0.1667, 0.8333, 0.4695], ["Ga", 0.0, 0.0, 0.4695], ["Ga", 0.1667, 0.3333, 0.4695], ["Ga", 0.3333, 0.6667, 0.4695], ["Ga", 0.3333, 0.1667, 0.4695], ["Ga", 0.5, 0.5, 0.4695], ["Ga", 0.6667, 0.8333, 0.4695], ["Ga", 0.5, 0.0, 0.4695], ["Ga", 0.6667, 0.3333, 0.4695], ["Ga", 0.8333, 0.6667, 0.4695], ["Ga", 0.8333, 0.1667, 0.4695], ["N", 0.1667, 0.6667, 0.4563], ["N", 0.3333, 1.0, 0.4563], ["N", 0.1667, 0.1667, 0.4563], ["N", 0.3333, 0.5, 0.4563], ["N", 0.5, 0.8333, 0.4563], ["N", 0.5, 0.3333, 0.4563], ["N", 0.6667, 0.6667, 0.4563], ["N", 0.8333, 1.0, 0.4563], ["N", 0.6667, 0.1667, 0.4563], ["N", 0.8333, 0.5, 0.4563], ["N", 0.0, 0.8333, 0.4563], ["N", 1.0, 0.3333, 0.4563], ["Ga", 0.1667, 0.6667, 0.4161], ["Ga", 0.3333, 1.0, 0.4161], ["Ga", 0.1667, 0.1667, 0.4161], ["Ga", 0.3333, 0.5, 0.4161], ["Ga", 0.5, 0.8333, 0.4161], ["Ga", 0.5, 0.3333, 0.4161], ["Ga", 0.6667, 0.6667, 0.4161], ["Ga", 0.8333, 1.0, 0.4161], ["Ga", 0.6667, 0.1667, 0.4161], ["Ga", 0.8333, 0.5, 0.4161], ["Ga", 0.0, 0.8333, 0.4161], ["Ga", 1.0, 0.3333, 0.4161], ["N", 0.0, 0.5, 0.403], ["N", 0.1667, 0.8333, 0.403], ["N", 0.0, 0.0, 0.403], ["N", 0.1667, 0.3333, 0.403], ["N", 0.3333, 0.6667, 0.403], ["N", 0.3333, 0.1667, 0.403], ["N", 0.5, 0.5, 0.403], ["N", 0.6667, 0.8333, 0.403], ["N", 0.5, 0.0, 0.403], ["N", 0.6667, 0.3333, 0.403], ["N", 0.8333, 0.6667, 0.403], ["N", 0.8333, 0.1667, 0.403], ["Ga", 0.0, 0.5, 0.3628], ["Ga", 0.1667, 0.8333, 0.3628], ["Ga", 0.0, 0.0, 0.3628], ["Ga", 0.1667, 0.3333, 0.3628], ["Ga", 0.3333, 0.6667, 0.3628], ["Ga", 0.3333, 0.1667, 0.3628], ["Ga", 0.5, 0.5, 0.3628], ["Ga", 0.6667, 0.8333, 0.3628], ["Ga", 0.5, 0.0, 0.3628], ["Ga", 0.6667, 0.3333, 0.3628], ["Ga", 0.8333, 0.6667, 0.3628], ["Ga", 0.8333, 0.1667, 0.3628], ["N", 0.1667, 0.6667, 0.3497], ["N", 0.3333, 1.0, 0.3497], ["N", 0.1667, 0.1667, 0.3497], ["N", 0.3333, 0.5, 0.3497], ["N", 0.5, 0.8333, 0.3497], ["N", 0.5, 0.3333, 0.3497], ["N", 0.6667, 0.6667, 0.3497], ["N", 0.8333, 1.0, 0.3497], ["N", 0.6667, 0.1667, 0.3497], ["N", 0.8333, 0.5, 0.3497], ["N", 0.0, 0.8333, 0.3497], ["N", 1.0, 0.3333, 0.3497], ["H", 0.3333, 1.0, 0.3287], ["H", 0.1667, 0.1667, 0.3287], ["H", 0.3333, 0.5, 0.3287], ["H", 0.5, 0.8333, 0.3287], ["H", 0.6667, 0.6667, 0.3287], ["H", 0.6667, 0.1667, 0.3287], ["H", 0.8333, 0.5, 0.3287], ["H", 0.0, 0.8333, 0.3287], ["H", 1.0, 0.3333, 0.3287], ["Ga", 0.007, 0.4991, 0.0017], ["Ga", 0.1728, 0.8349, 0.0007], ["Ga", 0.9946, 0.997, 0.0028], ["Ga", 0.1749, 0.3336, 0.0042], ["Ga", 0.3437, 0.6697, 0.9996], ["Ga", 0.3344, 0.1644, 0.9996], ["Ga", 0.5065, 0.5046, 0.9959], ["Ga", 0.6705, 0.8355, 0.0019], ["Ga", 0.505, 0.0035, 0.0009], ["Ga", 0.6686, 0.3375, 0.9984], ["Ga", 0.835, 0.6665, 0.9995], ["Ga", 0.8436, 0.1704, 0.9975], ["N", 0.1746, 0.6672, 0.0128], ["N", 0.3374, 0.0031, 0.0145], ["N", 0.1675, 0.1611, 0.0136], ["N", 0.3439, 0.5046, 0.013], ["N", 0.5024, 0.8363, 0.0139], ["N", 0.4991, 0.3354, 0.0117], ["N", 0.67, 0.6657, 0.0131], ["N", 0.8322, 0.0042, 0.0145], ["N", 0.6762, 0.1736, 0.0111], ["N", 0.8396, 0.5018, 0.0124], ["N", 0.0015, 0.8312, 0.0131], ["N", 0.0049, 0.3329, 0.0144], ["Ga", 0.1684, 0.6669, 0.0532], ["Ga", 0.3339, 0.0008, 0.0537], ["Ga", 0.1673, 0.1652, 0.0538], ["Ga", 0.3367, 0.5022, 0.0532], ["Ga", 0.4998, 0.8338, 0.0536], ["Ga", 0.4996, 0.3342, 0.0523], ["Ga", 0.6666, 0.6656, 0.053], ["Ga", 0.8325, 0.0012, 0.0539], ["Ga", 0.6688, 0.1682, 0.0523], ["Ga", 0.8338, 0.5002, 0.0529], ["Ga", 0.9998, 0.8321, 0.0533], ["Ga", 0.9992, 0.3324, 0.0539], ["N", 0.0, 0.5, 0.0665], ["N", 0.1667, 0.8333, 0.0665], ["N", 0.0, 0.0, 0.0665], ["N", 0.1667, 0.3333, 0.0665], ["N", 0.3333, 0.6667, 0.0665], ["N", 0.3333, 0.1667, 0.0665], ["N", 0.5, 0.5, 0.0665], ["N", 0.6667, 0.8333, 0.0665], ["N", 0.5, 0.0, 0.0665], ["N", 0.6667, 0.3333, 0.0665], ["N", 0.8333, 0.6667, 0.0665], ["N", 0.8333, 0.1667, 0.0665], ["Ga", 0.0, 0.5, 0.1067], ["Ga", 0.1667, 0.8333, 0.1067], ["Ga", 0.0, 0.0, 0.1067], ["Ga", 0.1667, 0.3333, 0.1067], ["Ga", 0.3333, 0.6667, 0.1067], ["Ga", 0.3333, 0.1667, 0.1067], ["Ga", 0.5, 0.5, 0.1067], ["Ga", 0.6667, 0.8333, 0.1067], ["Ga", 0.5, 0.0, 0.1067], ["Ga", 0.6667, 0.3333, 0.1067], ["Ga", 0.8333, 0.6667, 0.1067], ["Ga", 0.8333, 0.1667, 0.1067], ["N", 0.1667, 0.6667, 0.1198], ["N", 0.3333, 1.0, 0.1198], ["N", 0.1667, 0.1667, 0.1198], ["N", 0.3333, 0.5, 0.1198], ["N", 0.5, 0.8333, 0.1198], ["N", 0.5, 0.3333, 0.1198], ["N", 0.6667, 0.6667, 0.1198], ["N", 0.8333, 1.0, 0.1198], ["N", 0.6667, 0.1667, 0.1198], ["N", 0.8333, 0.5, 0.1198], ["N", 0.0, 0.8333, 0.1198], ["N", 1.0, 0.3333, 0.1198], ["Ga", 0.1667, 0.6667, 0.16], ["Ga", 0.3333, 1.0, 0.16], ["Ga", 0.1667, 0.1667, 0.16], ["Ga", 0.3333, 0.5, 0.16], ["Ga", 0.5, 0.8333, 0.16], ["Ga", 0.5, 0.3333, 0.16], ["Ga", 0.6667, 0.6667, 0.16], ["Ga", 0.8333, 1.0, 0.16], ["Ga", 0.6667, 0.1667, 0.16], ["Ga", 0.8333, 0.5, 0.16], ["Ga", 0.0, 0.8333, 0.16], ["Ga", 1.0, 0.3333, 0.16], ["N", 0.0, 0.5, 0.1731], ["N", 0.1667, 0.8333, 0.1731], ["N", 0.0, 0.0, 0.1731], ["N", 0.1667, 0.3333, 0.1731], ["N", 0.3333, 0.6667, 0.1731], ["N", 0.3333, 0.1667, 0.1731], ["N", 0.5, 0.5, 0.1731], ["N", 0.6667, 0.8333, 0.1731], ["N", 0.5, 0.0, 0.1731], ["N", 0.6667, 0.3333, 0.1731], ["N", 0.8333, 0.6667, 0.1731], ["N", 0.8333, 0.1667, 0.1731], ["Ga", 0.0, 0.5, 0.2133], ["Ga", 0.1667, 0.8333, 0.2133], ["Ga", 0.0, 0.0, 0.2133], ["Ga", 0.1667, 0.3333, 0.2133], ["Ga", 0.3333, 0.6667, 0.2133], ["Ga", 0.3333, 0.1667, 0.2133], ["Ga", 0.5, 0.5, 0.2133], ["Ga", 0.6667, 0.8333, 0.2133], ["Ga", 0.5, 0.0, 0.2133], ["Ga", 0.6667, 0.3333, 0.2133], ["Ga", 0.8333, 0.6667, 0.2133], ["Ga", 0.8333, 0.1667, 0.2133], ["N", 0.1667, 0.6667, 0.2265], ["N", 0.3333, 1.0, 0.2265], ["N", 0.1667, 0.1667, 0.2265], ["N", 0.3333, 0.5, 0.2265], ["N", 0.5, 0.8333, 0.2265], ["N", 0.5, 0.3333, 0.2265], ["N", 0.6667, 0.6667, 0.2265], ["N", 0.8333, 1.0, 0.2265], ["N", 0.6667, 0.1667, 0.2265], ["N", 0.8333, 0.5, 0.2265], ["N", 0.0, 0.8333, 0.2265], ["N", 1.0, 0.3333, 0.2265], ["H", 0.3333, 1.0, 0.2474], ["H", 0.1667, 0.1667, 0.2474], ["H", 0.3333, 0.5, 0.2474], ["H", 0.5, 0.8333, 0.2474], ["H", 0.6667, 0.6667, 0.2474], ["H", 0.6667, 0.1667, 0.2474], ["H", 0.8333, 0.5, 0.2474], ["H", 0.0, 0.8333, 0.2474], ["H", 1.0, 0.3333, 0.2474], ["Si", 0.3327, 0.4547, 0.7207], ["Si", 0.8522, 0.7953, 0.7039], ["Si", 0.6017, 0.1173, 0.8716], ["O", 0.8252, 0.4599, 0.8012], ["N", 0.8224, 0.6672, 0.6831], ["O", 0.4138, 0.6847, 0.6134], ["O", 0.7614, 0.0364, 0.7503], ["O", 0.1754, 0.6362, 0.8886], ["O", 0.9742, 0.2292, 0.8361], ["O", 0.0459, 0.4814, 0.9643], ["N", 0.9074, 0.1902, 0.9591], ["O", 0.9582, 0.0015, 0.6104], ["O", 0.1947, 0.8968, 0.8229], ["Si", 0.3389, 0.9965, 0.9526], ["Si", 0.6042, 0.9698, 0.7382], ["Si", 0.3291, 0.981, 0.7411], ["Si", 0.2608, 0.6164, 0.8615], ["O", 0.2922, 0.1551, 0.8967], ["O", 0.1867, 0.4489, 0.7265], ["O", 0.289, 0.2887, 0.77], ["Y", 0.0139, 0.8502, 0.9395], ["O", 0.4003, 0.3438, 0.6412], ["Si", 0.9681, 0.6599, 0.6809], ["O", 0.5534, 0.7554, 0.9157], ["Si", 0.6827, 0.5181, 0.9466], ["O", 0.8261, 0.6583, 0.96], ["O", 0.4946, 0.2967, 0.7419], ["O", 0.4537, 0.0255, 0.6117], ["Si", 0.4571, 0.3853, 0.7642], ["O", 0.913, 0.4026, 0.7554], ["O", 0.9868, 0.204, 0.6966], ["O", 0.4821, 0.0134, 0.9642], ["O", 0.621, 0.4666, 0.8625], ["N", 0.5472, 0.4214, 0.7943], ["Si", 0.8287, 0.0031, 0.6235], ["Si", 0.3056, 0.001, 0.6229], ["Y", 0.4842, 0.5061, 0.8368], ["O", 0.2703, 0.1248, 0.6113], ["O", 0.1326, 0.4031, 0.9228], ["O", 0.1711, 0.3014, 0.6135], ["O", 0.7062, 0.767, 0.721], ["Si", 0.7474, 0.2172, 0.6361], ["N", 0.5377, 0.5419, 0.9544], ["O", 0.9272, 0.9511, 0.9669], ["O", 0.2286, 0.8115, 0.7376], ["O", 0.7909, 0.1269, 0.6127], ["Si", 0.1123, 0.3769, 0.8258], ["O", 0.0626, 0.0929, 0.9282], ["O", 0.9445, 0.9524, 0.6923], ["O", 0.4908, 0.0154, 0.7482], ["O", 0.1852, 0.3321, 0.9667], ["Si", 0.7144, 0.5001, 0.7883], ["Y", 0.9788, 0.2459, 0.7372], ["O", 0.6323, 0.1086, 0.6577], ["N", 0.1612, 0.859, 0.8763], ["O", 0.7856, 0.9776, 0.8196], ["O", 0.3856, 0.8883, 0.6829], ["O", 0.0391, 0.0925, 0.7577], ["O", 0.1535, 0.533, 0.664], ["O", 0.5839, 0.6334, 0.646], ["O", 0.003, 0.5902, 0.7078], ["O", 0.3845, 0.5877, 0.8671], ["Si", 0.1829, 0.1234, 0.7737], ["O", 0.6276, 0.9926, 0.705], ["O", 0.945, 0.8132, 0.7318], ["O", 0.0508, 0.4972, 0.6121], ["O", 0.7064, 0.5029, 0.9142], ["O", 0.1223, 0.4952, 0.8471], ["O", 0.9475, 0.5746, 0.6525], ["Si", 0.4329, 0.2533, 0.7099], ["Si", 0.063, 0.9193, 0.8149], ["Y", 0.8497, 0.8809, 0.7631], ["O", 0.6181, 0.0077, 0.8926], ["O", 0.3118, 0.0373, 0.655], ["Si", 0.5555, 0.965, 0.6752], ["O", 0.26, 0.3878, 0.8236], ["Y", 0.9983, 0.6679, 0.7495], ["O", 0.6626, 0.3817, 0.9625], ["O", 0.4234, 0.6131, 0.7039], ["O", 0.6841, 0.8577, 0.6134], ["N", 0.1888, 0.8454, 0.9622], ["Si", 0.2787, 0.9543, 0.6833], ["O", 0.8488, 0.0354, 0.6553], ["O", 0.0255, 0.6857, 0.9189], ["O", 0.5241, 0.7998, 0.7451], ["O", 0.3362, 0.9693, 0.9197], ["O", 0.3219, 0.316, 0.7077], ["O", 0.9868, 0.8285, 0.7879], ["O", 0.6932, 0.127, 0.8449], ["Si", 0.8973, 0.372, 0.7877], ["O", 0.1367, 0.0832, 0.8058], ["O", 0.1283, 0.8098, 0.6813], ["Si", 0.987, 0.0945, 0.6756], ["Y", 0.2269, 0.6485, 0.6999], ["O", 0.8022, 0.9669, 0.9203], ["Si", 0.2794, 0.889, 0.8491], ["Si", 0.5327, 0.6979, 0.9478], ["O", 0.7805, 0.6128, 0.7651], ["Si", 0.7801, 0.8513, 0.8392], ["N", 0.3322, 0.067, 0.7105], ["Si", 0.5413, 0.6796, 0.7293], ["Si", 0.2437, 0.2394, 0.6332], ["O", 0.8963, 0.5628, 0.875], ["Si", 0.301, 0.0182, 0.8905], ["O", 0.6659, 0.5205, 0.6018], ["Si", 0.0202, 0.4808, 0.6443], ["O", 0.3756, 0.6674, 0.9597], ["O", 0.6919, 0.3053, 0.6192], ["O", 0.2613, 0.0375, 0.7642], ["O", 0.6744, 0.279, 0.8841], ["O", 0.3214, 0.1359, 0.9603], ["Si", 0.0564, 0.3462, 0.952], ["O", 0.6723, 0.7071, 0.825], ["O", 0.3135, 0.7644, 0.8449], ["Y", 0.2647, 0.2756, 0.9272], ["N", 0.4193, 0.0365, 0.865], ["O", 0.0549, 0.4177, 0.7978], ["O", 0.7312, 0.8634, 0.8709], ["Y", 0.6211, 0.4658, 0.6514], ["Si", 0.6721, 0.8976, 0.8988], ["Si", 0.9161, 0.056, 0.9435], ["O", 0.6477, 0.8269, 0.9652], ["O", 0.5535, 0.842, 0.658], ["O", 0.1303, 0.1506, 0.6577], ["Si", 0.7231, 0.4501, 0.883], ["O", 0.8027, 0.2088, 0.7968], ["N", 0.464, 0.523, 0.7458], ["Si", 0.544, 0.7386, 0.6337], ["O", 0.9436, 0.8829, 0.8388], ["O", 0.1788, 0.8525, 0.6133], ["Y", 0.1935, 0.6464, 0.9346], ["Si", 0.0508, 0.6838, 0.8863], ["O", 0.8937, 0.3195, 0.6509], ["O", 0.5509, 0.324, 0.6875], ["Si", 0.815, 0.1359, 0.825]]}, "definitions": "The barrier for holes is the channel's valence edge less the insulator's, and that for electrons is the insulator's conduction edge less the channel's. By our own rule, the glass's valence edge passes over one filled level for every 20 anions, which in oxides usually puts it 0.2 to 0.7 eV under the highest, and with nitrogen can put it further. Its conduction edge passes over up to as many empty levels that are spread over fewer than ten atoms.", "run_times": ["r²SCAN and HSE06 on the channel's crystal (4 atoms): 11 s on 16 vCPUs (Intel Xeon).", "melt, quench and vibrations of the glass with PET-MAD, 6 runs (112 atoms): 1,981 to 2,638 s each on 4 vCPUs (AMD EPYC).", "r²SCAN relaxation of the glass in the DFT code, 6 runs (112 atoms): 280 to 476 s each on 16 vCPUs (Intel Xeon).", "levels of the glass in the DFT code, once with HSE06 and twice with dielectric-dependent PBE0, 6 runs (112 atoms): 243 to 401 s each on 16 vCPUs (Intel Xeon).", "melt and quench of the insulator on the channel with PET-MAD, 10 runs (303 atoms): 798 to 1,697 s each on 16 vCPUs (AMD EPYC, Intel Xeon).", "r²SCAN relaxation of the stack in the DFT code, 10 runs (393 atoms): 479 to 1,305 s each on 16 vCPUs (Intel Xeon)."]}